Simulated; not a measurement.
{"formula": "Ag2InAl", "space_group": "C2/m", "property": "relaxed structure and formation energy", "method": {"name": "r²SCAN", "program": "dft", "known_error": "On alloys and other crystals with few anions or none in our tests, it missed measured formation enthalpies by 0.05 eV per atom and volumes by 1.5% on average. Its competing phases and elements may have used any of our builds. Put on one zero, their energies agreed within 0.13 meV per atom in nine of ten, but about one magnetic run in fifty ended in another state."}, "notes": ["A learned potential took the relaxation's first steps, and DFT finished it. No distortion of lower symmetry was looked for, except any that an order of spins or orbitals brings, so the crystal may be unstable against one.", "The hull is built from a list of measured and predicted phases of these elements, in the same method. Most of those were relaxed by a learned potential and then loosely by DFT, which in a few left the potential's cell as it was.", "In our tests the cohesive energies of 22 transition metals missed by 0.4 eV per atom on average, and a compound carries its elements' errors in proportion.", "The states at the Fermi level are averaged over about 0.1 eV.", "The formation energy is relative to fcc Ag, tetragonal In and fcc Al.", "Our list of phases has no other structure of this formula, so none was compared."], "structure": {"cell": {"a": 9.354, "b": 2.96, "c": 5.56, "beta": 103.9}, "sites": [["Ag", "4i", 0.2395, 0, 0.7269], ["In", "2a", 0, 0, 0], ["Al", "2d", 0, 0.5, 0.5]], "relaxed_in": "r²SCAN", "before_relaxation": {"source": "a calculated one from the Alexandria database", "space_group": "C2/m", "cell": {"a": 9.341, "b": 3.179, "c": 5.232, "beta": 99.18}, "sites": [["Ag", "4i", 0.2433, 0, 0.7321], ["In", "2a", 0, 0, 0], ["Al", "2d", 0, 0.5, 0.5]]}}, "values": {"formation_energy_eV_per_atom": 0.032, "energy_above_hull_meV_per_atom": 89, "cohesive_energy_eV_per_atom": 2.9, "band_gap_eV": 0.0, "states_at_fermi_level_per_eV_per_atom": 0.31, "unenhanced_sommerfeld_coefficient_mJ_per_K2_per_mol_of_atoms": 0.74, "density_g_per_cm3": 7.95, "volume_Å3_per_atom": 18.68, "magnetic_order": "none", "dimensions_of_bonding": 3, "is_polar": false, "nearest_neighbours_Å": {"Ag–Al": 2.73, "Ag–In": 2.94}, "neighbours": {"Ag": "3 Al (2 at 2.73 and 1 at 3.00 Å), 3 In (2 at 2.94 and 1 at 2.99 Å) and 6 Ag (2 at 2.96, 2 at 2.97 and 2 at 3.34 Å) [cuboctahedron]", "In": "6 Ag (4 at 2.94 and 2 at 2.99 Å), 2 In at 2.96 Å and 4 Al at 3.15 Å [cuboctahedron]", "Al": "6 Ag (4 at 2.73 and 2 at 3.00 Å), 2 Al at 2.96 Å and 4 In at 3.15 Å [cuboctahedron]"}, "lowest_mixture_of_other_formulas": [{"formula": "AgAl", "space_group": "Pmmn", "share_of_atoms": 0.375, "formation_energy_eV_per_atom": -0.043, "structure_is_from": "Alexandria"}, {"formula": "AgIn2", "space_group": "Fm-3m", "share_of_atoms": 0.375, "formation_energy_eV_per_atom": -0.066, "structure_is_by_analogy": true}, {"formula": "Ag3Al", "space_group": "R3", "share_of_atoms": 0.25, "formation_energy_eV_per_atom": -0.064, "structure_is_from": "the Materials Project"}], "energy_above_that_mixture_meV_per_atom": 89}, "notes_on_the_results": {"notes": ["The AgIn₂ in the mixture lies 19 meV per atom below a measured form, which is in space group I4/mcm (COD 1509415).", "No lower state came from starting with parallel spins."]}, "run_times": {"relaxation_and_ground_state": ["The learned potential PET-MAD, first guess at the structure, which DFT may not use (4 atoms): 11 s on 4 vCPUs (AMD EPYC).", "r²SCAN single point, 4 runs (4 atoms): from 9 s (432 k-points, light settings) to 15 s (432 k-points, spin-polarised, light settings) on 4 vCPUs (Intel Xeon), summing to 48 s.", "r²SCAN relaxation, 2 runs (4 atoms): 9 s (576 k-points, 7 steps) and 39 s (3,240 k-points, 10 steps) on 16 vCPUs (Intel Xeon).", "r²SCAN single point with band energies (4 atoms, 648 k-points, bands at 802 k-points): 7 s on 16 vCPUs (Intel Xeon).", "Together these used 19 vCPU-minutes."]}}